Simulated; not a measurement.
{"formula": "SrV4O8", "space_group": "C2/m", "property": "electronic permittivity and Born charges", "method": {"name": "HSE06 perturbation theory, with the ions held, on the structure from r²SCAN+U (U = 1 eV on V), in its magnetic order", "program": "dft", "known_error": "In our tests of HSE06 on 15 magnetic insulators, beside four in which it gave no value or didn't finish, the electronic permittivity was typically 6% from the measured one, and no crystal's mean error was much over 10%, except in two compounds of Eu, whose values were 20 and 51% too high."}, "notes": ["The indices and the reflectance, at normal incidence, hold well below the gap and above the vibrations, and the polarisability is by Clausius and Mossotti's relation. A single permittivity is a mean over directions, and the single index and the reflectance follow from the mean electronic permittivity. The principal indices are listed lowest first, and the birefringence is their spread.", "Tensors have x along a and y in the plane of a and b, and a Born tensor is that of the atom at its site's listed position, with a row for each direction of the field. An element's sites are numbered in the structure's order.", "The remaining notes are on the crystal's structure and ground state.", "In our tests on oxides, the gap in r²SCAN with a U missed measured ones by 0.5 eV on average, and was about as often too wide as too narrow.", "r²SCAN+U can choose the wrong magnetic order, or give one to a crystal that really has none."], "caution": "Some of these results are doubtful; see the notes after them.", "structure": {"cell": {"a": 10.041, "b": 5.935, "c": 7.797, "beta": 130.36}, "sites": [["Sr", "2a", 0, 0, 0], ["V", "4h", 0, 0.2411, 0.5], ["V", "4i", 0.2768, 0, 0.5356], ["O", "4i", 0.0113, 0, 0.3363], ["O", "4i", 0.5048, 0, 0.6776], ["O", "8j", 0.2409, 0.2434, 0.326]], "relaxed_in": "r²SCAN+U (U = 1 eV on V)", "starting_structure": "a calculated one from the Alexandria database"}, "values": {"electronic_permittivity": 4.36, "refractive_index": 2.09, "principal_refractive_indices": [1.635, 2.238, 2.325], "birefringence": 0.689, "reflectance_below_the_gap": 0.124, "electronic_polarisability_Å3_per_formula_unit": 22.3, "electronic_permittivity_tensor": [[5.4, 0, 0.02], [0, 5.01, 0], [0.02, 0, 2.67]], "born_charges_e": [{"site": "Sr", "mean": 2.73, "tensor": [[1.91, 0, -0.09], [0, 2.22, 0], [-0.01, 0, 4.05]]}, {"site": "V1", "mean": 2.72, "tensor": [[3.31, 0, -0.6], [0, 3.57, 0], [0.01, 0, 1.27]]}, {"site": "V2", "mean": 4.89, "tensor": [[6.77, 0, 0.51], [0, 6.11, 0], [0.15, 0, 1.8]]}, {"site": "O1", "mean": -2.36, "tensor": [[-2.82, 0, 0.46], [0, -2.83, 0], [0.2, 0, -1.43]]}, {"site": "O2", "mean": -2.16, "tensor": [[-3.06, 0, 0.23], [0, -2.5, 0], [-0.3, 0, -0.94]]}, {"site": "O3", "mean": -2.23, "tensor": [[-2.58, 0.23, -0.28], [-0.04, -2.73, -0.34], [-0.03, -0.25, -1.36]]}]}, "ground_state": {"method": "r²SCAN+U", "program": "dft", "energy_above_hull_meV_per_atom": 86, "magnetic_order": "ferromagnetic", "kind_of_order_is_decided_in_this_method": false}, "notes_on_the_results": {"notes": ["Where the gap without exact exchange is narrow or closed, as it is here, HSE06's electronic permittivity can be far off.", "The structure's stability wasn't tested in HSE06. In r²SCAN+U a vibration at Γ is imaginary, at 65i cm⁻¹.", "The remaining notes are on the crystal's structure and ground state.", "The magnetic order is undecided, since the lowest states are too close to rank with confidence."]}, "run_times": {"this_property": ["HSE06 single point (13 atoms, 45 k-points, spin-polarised): 2.3 min on 16 vCPUs (AMD EPYC).", "HSE06 DFPT permittivity and Born charges with their ground state (13 atoms, 45 k-points, further k-points of its own for the field's response, spin-polarised): 5.7 min on 32 vCPUs (Intel Xeon).", "Together these used 3.7 vCPU-hours."]}}